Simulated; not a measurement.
{"formula": "Ca3BiTe", "space_group": "Cmce", "property": "effective masses", "method": {"name": "r²SCAN+rVV10 without spin–orbit coupling or phonons, as the bare bands' conductivity masses, averaged over each edge's carriers at 300 K", "program": "The DFT code and BoltzTraP2 26.3.1", "known_error": "In our tests against HSE06 with spin–orbit coupling, r²SCAN's mean masses were 8% off for the electrons of 12 semiconductors and 13% off for the holes of nine, which were mostly too light."}, "notes": ["A carrier's mass is the harmonic mean over directions.", "The distance to the next band is the least at one k-point, among the states within 0.1 eV of the edge.", "Coordinates of k are in the reciprocal axes of the conventional cell.", "The remaining notes are on the crystal's structure and ground state.", "Without spin–orbit coupling, the gap in r²SCAN+rVV10 of a compound of Pb, Bi or Po can be far wider than the real one, as it is in PbTe and Bi₂Te₃."], "values": {"electron_mass_mₑ": 0.68, "electron_masses_by_direction_mₑ": {"along c": 0.47, "along b": 0.73, "along a": 1.1}, "electron_density_of_states_mass_mₑ": 1.1, "effective_density_of_conduction_states_at_300_K_per_cm3": 3.1e+19, "conduction_bottom_at": "near k = (1, 0, 0.48)", "distance_to_the_next_conduction_band_eV": 0.0, "hole_mass_mₑ": 0.86, "hole_masses_by_direction_mₑ": {"along b": 0.69, "along a": 0.89, "along c": 1.1}, "hole_density_of_states_mass_mₑ": 0.81, "effective_density_of_valence_states_at_300_K_per_cm3": 1.8e+19, "valence_top_at": "Γ", "distance_to_the_next_valence_band_eV": 0.6}, "structure": {"cell": {"a": 13.375, "b": 11.396, "c": 8.55}, "sites": [["Ca", "8f", 0, 0.0767, 0.2186], ["Ca", "16g", 0.1506, 0.1507, 0.5862], ["Bi", "8e", 0.25, 0.0992, 0.25], ["Te", "8f", 0, 0.182, 0.883]], "relaxed_in": "r²SCAN+rVV10", "starting_structure": "a calculated one from the Alexandria database"}, "ground_state": {"method": "r²SCAN+rVV10", "program": "dft", "energy_above_hull_meV_per_atom": 83, "magnetic_order": "none"}, "run_times": {"this_property": ["r²SCAN+rVV10 single point with band energies, 6 runs (20 atoms, 36 k-points): from 13 s (bands at 24 k-points) to 71 s (bands at 214 k-points) on 16 vCPUs (AMD EPYC), summing to 5.3 min.", "r²SCAN+rVV10 single point with band energies (20 atoms, 36 k-points, bands at 1 k-point): 21 s on 4 vCPUs (AMD EPYC).", "BoltzTraP2, band interpolation and Boltzmann transport (20 atoms, 5 bands, 492 irreducible k-points): 10 s on 4 vCPUs (Intel Xeon).", "Together these used 87 vCPU-minutes."]}}